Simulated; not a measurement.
{"formula": "CaPb3I2Br6", "space_group": "C2/m", "property": "electric field gradients and quadrupole couplings", "method": {"name": "r²SCAN+rVV10", "program": "dft", "known_error": "In our tests on 74 crystals, 83 quadrupole couplings of various elements lay typically 10% from the measured ones, and within 25% four times in five, though small ones can be far off."}, "notes": ["The gradients are for atoms at rest. Vzz is the tensor's principal value of largest size. A coupling is the size of eQVzz/h, for the isotope's tabulated quadrupole moment Q (Stone, IAEA, INDC(NDS)-0833, 2021). A site's number counts its element's sites in the structure's order.", "Spin–orbit coupling is left out, which can move the gradients at and beside Pb and I. In our tests it moved some heavy elements' by next to nothing, and Bi's in Bi₂Se₃ by over half.", "We haven't compared a gradient at Pb1 and Pb2 with measurement, so the known error doesn't cover it.", "The remaining notes are on the crystal's structure and ground state.", "Without spin–orbit coupling, the gap in r²SCAN+rVV10 of a halide of Tl or Pb is typically about 10% too narrow.", "With spin–orbit coupling a gap in r²SCAN+rVV10 is usually too narrow, so it needn't be nearer the real one than the gap without."], "caution": "Some of these results are doubtful; see the notes after them.", "structure": {"cell": {"a": 15.416, "b": 8.593, "c": 6.77, "beta": 93.35}, "sites": [["Ca", "2a", 0, 0, 0], ["Pb", "2d", 0, 0.5, 0.5], ["Pb", "4e", 0.25, 0.25, 0], ["I", "4i", 0.3184, 0, 0.6984], ["Br", "4i", 0.162, 0, 0.2331], ["Br", "8j", 0.077, 0.2403, 0.7603]], "relaxed_in": "r²SCAN+rVV10", "starting_structure": "a calculated one from the Alexandria database"}, "values": {"sites": {"Ca": {"Vzz_1e21_V_per_m2": -0.88, "asymmetry": 0.56, "isotope": "43Ca", "quadrupole_coupling_size_MHz": 0.868, "highest_NQR_line_MHz": 0.18}, "Pb1": {"Vzz_1e21_V_per_m2": -12.6, "asymmetry": 0.33}, "Pb2": {"Vzz_1e21_V_per_m2": -10.5, "asymmetry": 0.85}, "I": {"Vzz_1e21_V_per_m2": 25.0, "asymmetry": 0.87, "isotope": "127I", "quadrupole_coupling_size_MHz": 417, "highest_NQR_line_MHz": 113}, "Br1": {"Vzz_1e21_V_per_m2": -7.87, "asymmetry": 0.41, "Vzz_axis": "at 24° to its shortest bond (to Ca)", "isotope": "79Br", "quadrupole_coupling_size_MHz": 58.7, "highest_NQR_line_MHz": 30.2}, "Br2": {"Vzz_1e21_V_per_m2": -15.8, "asymmetry": 0.76, "Vzz_axis": "at 77° to its shortest bond (to Ca)", "isotope": "79Br", "quadrupole_coupling_size_MHz": 118, "highest_NQR_line_MHz": 64.3}}}, "ground_state": {"method": "r²SCAN+rVV10", "program": "dft", "energy_above_hull_meV_per_atom": 47, "magnetic_order": "none"}, "notes_on_the_results": {"notes": ["By Löwdin's projections, Br1's p orbital along the axis of Vzz holds 1.86 electrons, and the two across it 1.77 each on average; Br2's p orbital along the axis of Vzz holds 1.93 electrons, and the two across it 1.76 each on average. These counts move charge from anions to cations, so they compare only between sites with like neighbours, and to about 0.03 electron. In our tests an imbalance of under 0.2 electron followed the gradient poorly.", "Where the asymmetry is near 1, Vzz's sign and axis say little."]}, "run_times": {"this_property": ["r²SCAN+rVV10 single point with electric field gradients (12 atoms, 90 k-points): 16 s on 16 vCPUs (Intel Xeon).", "r²SCAN+rVV10 single point (12 atoms, 90 k-points): 18 s on 16 vCPUs (Intel Xeon).", "Together these used 9.1 vCPU-minutes."]}}